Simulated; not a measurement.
{"formula": "C28H22Cl2N4O8Re2", "space_group": "P-1", "property": "spin–orbit splittings at the band edges", "method": {"name": "r²SCAN with spin–orbit coupling", "program": "dft", "known_error": "In our tests on 11 semiconductors with no atom heavier than tellurium, r²SCAN's split-off energies were typically 5% under the measured ones (in Carrier and Wei, arXiv:cond-mat/0403409), while its gaps are usually too narrow, and its spin splittings have had only one test against measurement (Sakano et al., arXiv:1205.3005)."}, "notes": ["The bands, and so the gap, were made self-consistent with spin–orbit coupling, with no atom moved.", "The crystal has an inversion, which with time reversal keeps every level twofold, so no band's spins are split.", "Coordinates of k are in the reciprocal axes of the conventional cell.", "The remaining notes are on the crystal's structure and ground state.", "In a crystal of molecules, the gap in r²SCAN+rVV10 was typically 35 to 45% narrower than by G₀W₀ in our tests."], "caution": "Some of these results are doubtful; see the notes after them.", "structure": {"cell": {"a": 7.852, "b": 8.017, "c": 12.156, "alpha": 76.85, "beta": 78.39, "gamma": 89.33}, "sites": [["N", "2i", 0.0392, 0.0069, 0.2395], ["N", "2i", 0.205, 0.1201, 0.5771], ["H", "2i", 0.119, 0.374, 0.1073], ["H", "2i", 0.1584, 0.0975, 0.0638], ["H", "2i", 0.1592, 0.7303, 0.5237], ["H", "2i", 0.304, 0.0404, 0.1589], ["H", "2i", 0.294, 0.333, 0.182], ["H", "2i", 0.301, 0.6302, 0.8724], ["H", "2i", 0.3617, 0.3236, 0.4736], ["H", "2i", 0.3799, 0.8666, 0.3447], ["H", "2i", 0.3848, 0.7872, 0.0067], ["H", "2i", 0.4172, 0.3406, 0.8654], ["H", "2i", 0.4798, 0.1683, 0.3211], ["Re", "2i", 0.1056, 0.2331, 0.7254], ["C", "2i", 0.0193, 0.8934, 0.6931], ["C", "2i", 0.023, 0.2952, 0.8687], ["C", "2i", 0.0632, 0.632, 0.3417], ["C", "2i", 0.1503, 0.956, 0.5894], ["C", "2i", 0.1723, 0.2826, 0.1711], ["C", "2i", 0.1804, 0.1008, 0.149], ["C", "2i", 0.2081, 0.8607, 0.5085], ["C", "2i", 0.2655, 0.4253, 0.6785], ["C", "2i", 0.3203, 0.1926, 0.4816], ["C", "2i", 0.3285, 0.9369, 0.4098], ["C", "2i", 0.3845, 0.1053, 0.3963], ["C", "2i", 0.3885, 0.5728, 0.9279], ["C", "2i", 0.435, 0.6612, 0.0042], ["C", "2i", 0.4534, 0.4115, 0.9237], ["O", "2i", 0.0215, 0.671, 0.0427], ["O", "2i", 0.0478, 0.2639, 0.2821], ["O", "2i", 0.1679, 0.5495, 0.3817], ["O", "2i", 0.3657, 0.5399, 0.6484], ["Cl", "2i", 0.3171, 0.0431, 0.8173]], "relaxed_in": "r²SCAN+rVV10", "starting_structure": "a measured one from the Crystallography Open Database"}, "values": {"r²SCAN_gap_without_the_coupling_eV": 2.29, "r²SCAN_gap_with_the_coupling_eV": 2.21, "valence_top_at": "zone-boundary point k = (0.5, 0.5, 0.5)", "conduction_bottom_at": "zone-boundary point k = (0.5, 0, 0)", "valence_spin_splitting_meV": 0, "valence_spin_splitting_coefficient_α_eV_Å": 0, "conduction_spin_splitting_meV": 0, "conduction_spin_splitting_coefficient_α_eV_Å": 0}, "ground_state": {"method": "r²SCAN+rVV10", "program": "dft", "energy_above_hull_meV_per_atom": 229, "magnetic_order": "none"}, "notes_on_the_results": {"notes": ["Without the coupling, the valence edge at Γ has three levels within 159 meV. With it, the second pair of levels there lies 72 meV lower than the first, and the third 255 meV lower. The closest fit to one threefold level has a split-off energy of 188 meV. That doesn't count as a value, since without the coupling another level lies only 39 meV beyond them, and may be among those pairs.", "Without the coupling, the conduction edge isn't a threefold level that lies clear of the other bands, so it gets no split-off energy."]}, "run_times": {"this_property": ["r²SCAN single point, 2 runs (66 atoms): 7 s (18 k-points) and 49 s (72 k-points) on 16 vCPUs.", "r²SCAN single point with band energies, 2 runs (66 atoms, 18 k-points): 27 s (bands at 37 k-points) and 64 s (bands at 66 k-points) on 16 vCPUs.", "r²SCAN+SOC single point with band energies (66 atoms, 18 k-points, with a search for the band edges over many further k-points): 25 s on 16 vCPUs (AMD EPYC).", "Together these used 46 vCPU-minutes."]}}